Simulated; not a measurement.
{"material": "amorphous SiO₂/largely crystalline HfO₂ with an oxide layer of 50% Ba and 50% In", "family": "dipole layers between amorphous silica and largely crystalline hafnia", "design": {"dopant": "In", "codopant": "Ba", "share": 50}, "added_cations_1e14_per_cm2": {"Ba": 3.63, "In": 3.63}, "method": "Learned potentials made this structure. NEP89 quenched the two films, and PET-MAD relaxed them, and then, with every mass set to 25 u, melted the middle of the stack at 5000 K, held it at 3200 K for 4.5 ps, cooled it to 1400 K in 9 ps and then to 100 K, and relaxed it. r²SCAN at 500 eV (PAW, Γ point, dipole correction) then relaxed it for up to 12 steps, towards 0.12 eV/Å. Atoms tagged 0 stayed where the potentials put them, and those tagged 2 moved as one body. The undoped stacks' and crystalline oxides' values were calculated beforehand in the DFT code, with the same PAW files. A threshold shift is the vacuum step of a blank, which is the same stack with a layer of HfO₂, less this stack's.", "check_against_measurements": "This method missed its check: for six elements, differences between mean shifts were 0.32 V off, where 0.25 was allowed and predicting no change gives 0.44. That supports a large change's direction, and not its size. The other quantities are unchecked. No measured shift was compared for Ba. No measured shift was compared for In.", "limits": "There is no silicon channel, gate metal or fixed charge, and the layer was put at the interface by hand. The potentials have no explicit long-range electrostatics. PET-MAD's energies favour large dipoles more than r²SCAN's do, so it probably exaggerates differences between layers. The slab's free faces can set its gap. The melt's height is fixed by an assumed volume for each oxide, which the added thickness mostly repeats.", "note": "This is one small glass. Its step scatters from glass to glass by 0.6 to 1.2 V, depending on the layer, so only the mean of many is a prediction. A state's shares are as the DFT code divides it among the atoms, and another division would give other shares.", "zero_of_the_shifts": "The blank only adds HfO₂ to HfO₂, which should shift nothing, yet its vacuum step lies 0.26 ± 0.05 V from that of the stack with no layer, for an unknown cause. So the zero of these shifts is unsure by about that much, and those from the blank were mostly more negative than the measured ones.", "threshold_shift_of_all_cells_V": {"mean": -0.942, "standard_error": 0.076, "cells": 127, "mean_from_the_stack_with_no_layer": -0.672}, "r2SCAN": {"vacuum_step_hafnia_less_silica_eV": -0.449, "slab_gap_eV": 3.753, "highest_filled_state_shares": {"O": 0.95, "Si": 0.0, "Hf": 0.04, "Ba": 0.0, "In": 0.01}, "lowest_empty_state_shares": {"O": 0.58, "Si": 0.03, "Hf": 0.05, "Ba": 0.03, "In": 0.3}, "threshold_shift_V": -0.467, "largest_force_left_eV_per_angstrom": 0.687, "dopants": {"Ba": {"effective_coordination_number": 5.0, "oxygen_bond_angstrom": 2.697, "share_of_its_oxygens_on_Si": 0.74, "share_of_its_oxygens_on_Hf": 0.37}, "In": {"effective_coordination_number": 4.59, "oxygen_bond_angstrom": 2.102, "share_of_its_oxygens_on_Si": 0.31, "share_of_its_oxygens_on_Hf": 0.62}}, "Si_O_Si_bridges": 42, "oxygens_on_one_Si": 12, "O_O_bonds": 0}, "structure_from_the_learned_potentials": {"cell_angstrom": [10.5, 10.5, 30.0], "elements": "O O O O O O O O O O Si O O Si O Si O Si Si Si O O Si O Si Si O O O O O O O O O Si Si Si Si O O O O Si Si Si Si O O O O O O Si O Si Si Si O Si Si O O O Si O O O O O O O O O Hf O O Hf O O O O Hf Hf O Hf Hf O O O O O O O Hf Hf Hf O O O Hf O O O O Hf O O O O O Hf Hf O O O O Hf O O O Hf Hf O O Hf Hf O O O Hf O Hf O O Hf Hf O Hf O Hf O O O Ba Ba In In O Ba O O O In Ba In O O O O O O", "tags": "111111010110011001101100110001111110100000001100101011010100010101000000212212122222111121121111122112211112221212222211212122112222211111212211111111111111111111", "positions_angstrom": [[3.941, 6.981, 13.6], [6.29, 5.885, 12.895], [9.43, 9.83, 11.03], [1.337, 0.4, 10.269], [1.724, 4.589, 12.651], [0.052, 5.722, 14.333], [4.453, 9.65, 7.082], [1.062, 10.334, 18.925], [8.537, 1.467, 6.634], [8.543, 7.265, 10.749], [4.75, 5.875, 12.636], [7.376, 3.233, 5.321], [0.946, 4.693, 7.322], [2.838, 3.418, 12.893], [5.873, 0.211, 10.965], [6.876, 3.673, 9.244], [5.668, 2.308, 6.846], [6.042, 9.315, 11.768], [1.394, 2.047, 10.598], [7.638, 4.477, 6.362], [7.614, 4.671, 10.318], [6.962, 2.133, 9.743], [7.037, 1.801, 6.106], [3.736, 7.984, 9.141], [10.079, 1.792, 12.847], [10.36, 10.281, 9.822], [4.227, 7.091, 6.734], [0.634, 2.072, 6.914], [2.06, 8.692, 7.216], [9.937, 8.095, 12.897], [4.232, 4.302, 12.918], [4.267, 6.215, 11.065], [7.463, 9.055, 12.473], [10.431, 2.256, 11.276], [9.514, 4.402, 17.178], [10.15, 5.696, 7.346], [0.164, 4.781, 13.051], [1.544, 3.213, 7.652], [5.978, 0.838, 9.493], [6.539, 0.26, 5.729], [0.088, 8.867, 9.048], [5.784, 6.479, 8.711], [7.687, 3.846, 7.86], [4.573, 2.698, 7.972], [4.251, 8.508, 14.183], [4.916, 7.147, 9.913], [0.469, 8.68, 7.466], [9.09, 5.178, 6.221], [5.868, 8.198, 10.635], [5.279, 3.87, 8.886], [4.898, 9.299, 12.893], [10.352, 9.984, 6.69], [2.643, 2.423, 11.585], [8.858, 8.477, 11.834], [9.738, 0.863, 8.821], [8.512, 3.114, 17.121], [5.798, 6.813, 7.104], [8.911, 5.731, 10.387], [4.536, 1.378, 8.927], [9.944, 0.983, 7.22], [3.575, 8.362, 7.552], [9.818, 5.192, 11.667], [6.461, 5.6, 6.275], [8.609, 1.311, 13.205], [6.073, 9.755, 6.945], [2.85, 2.599, 14.3], [9.519, 5.755, 8.839], [6.605, 8.215, 6.793], [3.15, 3.108, 7.311], [6.627, 10.364, 8.361], [1.504, 2.949, 9.239], [10.481, 7.232, 6.949], [4.59, 1.377, 22.862], [10.431, 7.254, 17.268], [1.088, 8.098, 24.252], [1.085, 9.352, 22.668], [1.23, 2.516, 18.958], [6.336, 5.514, 23.151], [9.47, 1.766, 17.218], [1.09, 6.626, 22.864], [6.336, 4.139, 24.622], [8.084, 9.354, 22.669], [9.837, 5.515, 23.152], [4.589, 2.846, 24.253], [2.839, 8.166, 17.456], [1.101, 4.048, 20.505], [9.977, 1.29, 19.133], [9.821, 5.202, 21.023], [8.087, 6.629, 22.861], [6.106, 0.345, 17.294], [2.869, 2.719, 20.856], [1.09, 4.101, 22.672], [9.97, 8.053, 20.431], [6.301, 10.481, 20.89], [2.958, 6.457, 18.643], [1.092, 9.156, 20.644], [2.83, 1.352, 19.403], [2.839, 1.699, 24.679], [2.837, 4.14, 24.63], [7.444, 3.075, 15.911], [8.012, 3.914, 20.507], [9.832, 1.7, 24.679], [2.839, 6.95, 24.679], [6.25, 5.261, 21.042], [7.664, 2.844, 18.573], [4.516, 9.582, 17.206], [2.569, 5.349, 16.924], [6.337, 9.39, 24.627], [8.088, 1.382, 22.853], [4.587, 6.629, 22.86], [2.786, 0.008, 21.036], [9.835, 0.264, 23.152], [4.563, 3.917, 20.534], [6.336, 6.948, 24.678], [9.837, 6.95, 24.678], [4.593, 9.353, 22.667], [4.584, 4.102, 22.67], [2.837, 0.264, 23.152], [7.87, 7.92, 18.952], [9.723, 2.77, 20.446], [1.086, 1.377, 22.868], [4.557, 9.049, 20.572], [4.589, 8.098, 24.251], [9.925, 0.032, 21.012], [2.838, 9.391, 24.62], [8.087, 2.848, 24.248], [6.32, 1.22, 19.159], [4.482, 2.504, 18.87], [8.087, 4.106, 22.666], [6.342, 1.697, 24.676], [8.086, 8.099, 24.253], [9.836, 4.142, 24.623], [6.34, 0.262, 23.151], [2.903, 5.222, 20.965], [4.422, 10.468, 19.146], [6.359, 6.648, 19.467], [8.113, 9.2, 20.498], [7.9, 5.358, 19.113], [1.087, 2.85, 24.256], [1.148, 5.572, 19.145], [2.838, 5.512, 23.156], [9.832, 9.391, 24.624], [6.318, 2.726, 20.686], [4.675, 5.326, 18.91], [1.642, 8.702, 12.216], [8.256, 0.011, 15.44], [1.996, 0.692, 14.959], [9.656, 6.474, 19.068], [5.166, 8.67, 15.495], [4.345, 3.477, 16.478], [4.958, 7.978, 18.722], [0.802, 0.813, 13.242], [2.827, 9.258, 14.399], [0.569, 5.47, 16.316], [7.368, 3.681, 13.387], [1.033, 8.991, 17.091], [10.112, 3.319, 13.55], [3.172, 0.569, 16.781], [8.179, 0.23, 19.156], [6.284, 7.966, 20.971], [2.732, 7.983, 20.246], [0.312, 10.269, 15.791]]}, "structure_after_r2SCAN": {"cell_angstrom": [10.5, 10.5, 30.0], "elements": "O O O O O O O O O O Si O O Si O Si O Si Si Si O O Si O Si Si O O O O O O O O O Si Si Si Si O O O O Si Si Si Si O O O O O O Si O Si Si Si O Si Si O O O Si O O O O O O O O O Hf O O Hf O O O O Hf Hf O Hf Hf O O O O O O O Hf Hf Hf O O O Hf O O O O Hf O O O O O Hf Hf O O O O Hf O O O Hf Hf O O Hf Hf O O O Hf O Hf O O Hf Hf O Hf O Hf O O O Ba Ba In In O Ba O O O In Ba In O O O O O O", "tags": "111111010110011001101100110001111110100000001100101011010100010101000000212212122222111121121111122112211112221212222211212122112222211111212211111111111111111111", "positions_angstrom": [[3.644, 7.094, 13.408], [6.06, 6.055, 13.0], [9.47, 9.784, 11.067], [1.298, 0.415, 10.327], [1.602, 4.578, 12.426], [0.144, 5.854, 14.183], [4.453, 9.65, 7.082], [0.459, 10.236, 18.417], [8.537, 1.467, 6.634], [8.367, 7.326, 10.597], [4.552, 5.926, 12.594], [7.376, 3.233, 5.321], [0.946, 4.693, 7.322], [2.706, 3.46, 12.832], [5.747, 0.214, 10.941], [6.876, 3.673, 9.244], [5.668, 2.308, 6.846], [5.891, 9.33, 11.743], [1.351, 2.064, 10.596], [7.638, 4.477, 6.362], [7.556, 4.71, 10.306], [6.966, 2.132, 9.749], [7.037, 1.801, 6.106], [3.736, 7.984, 9.141], [9.906, 1.958, 12.729], [10.366, 10.27, 9.833], [4.227, 7.091, 6.734], [0.634, 2.072, 6.914], [2.06, 8.692, 7.216], [9.527, 7.929, 12.95], [4.092, 4.353, 12.941], [4.219, 6.09, 10.976], [7.346, 9.158, 12.376], [10.36, 2.369, 11.178], [9.191, 4.2, 16.641], [10.15, 5.696, 7.346], [0.094, 4.888, 12.93], [1.544, 3.213, 7.652], [5.978, 0.838, 9.493], [6.539, 0.26, 5.729], [0.088, 8.867, 9.048], [5.784, 6.479, 8.711], [7.687, 3.846, 7.86], [4.573, 2.698, 7.972], [4.239, 8.45, 14.158], [4.859, 7.096, 9.897], [0.469, 8.68, 7.466], [9.09, 5.178, 6.221], [5.738, 8.156, 10.69], [5.279, 3.87, 8.886], [4.827, 9.354, 12.93], [10.352, 9.984, 6.69], [2.624, 2.412, 11.563], [8.68, 8.464, 11.744], [9.738, 0.863, 8.821], [8.214, 2.924, 16.644], [5.798, 6.813, 7.104], [8.832, 5.796, 10.322], [4.536, 1.378, 8.927], [9.944, 0.983, 7.22], [3.575, 8.362, 7.552], [9.74, 5.326, 11.581], [6.461, 5.6, 6.275], [8.447, 1.427, 13.022], [6.073, 9.755, 6.945], [2.608, 2.717, 14.267], [9.519, 5.755, 8.839], [6.605, 8.215, 6.793], [3.15, 3.108, 7.311], [6.627, 10.364, 8.361], [1.504, 2.949, 9.239], [10.481, 7.232, 6.949], [4.126, 1.369, 22.364], [9.858, 7.14, 16.822], [0.624, 8.09, 23.754], [0.622, 9.344, 22.171], [0.713, 2.407, 18.483], [5.873, 5.505, 22.653], [9.139, 1.544, 16.626], [0.626, 6.618, 22.366], [5.872, 4.131, 24.124], [7.62, 9.346, 22.171], [9.374, 5.507, 22.654], [4.126, 2.838, 23.755], [2.34, 8.118, 17.173], [0.65, 3.942, 19.997], [9.429, 1.254, 18.713], [9.349, 5.192, 20.52], [7.623, 6.621, 22.364], [5.565, 0.315, 16.782], [2.409, 2.738, 20.28], [0.627, 4.093, 22.174], [9.515, 8.015, 20.018], [5.858, 10.443, 20.417], [2.605, 6.364, 18.352], [0.633, 9.136, 20.164], [2.388, 1.289, 18.806], [2.376, 1.691, 24.181], [2.373, 4.132, 24.132], [7.005, 2.976, 15.576], [7.597, 3.856, 20.037], [9.369, 1.692, 24.181], [2.376, 6.942, 24.182], [5.846, 5.212, 20.576], [7.532, 2.596, 18.181], [4.004, 9.481, 16.754], [2.35, 5.345, 16.614], [5.873, 9.382, 24.129], [7.624, 1.374, 22.355], [4.124, 6.621, 22.362], [2.294, 0.013, 20.506], [9.371, 0.256, 22.654], [4.145, 3.834, 20.048], [5.872, 6.94, 24.181], [9.374, 6.942, 24.18], [4.13, 9.345, 22.169], [4.121, 4.093, 22.173], [2.373, 0.256, 22.654], [7.439, 7.818, 18.511], [9.325, 2.728, 20.091], [0.623, 1.369, 22.371], [4.097, 8.972, 20.124], [4.125, 8.09, 23.753], [9.428, 0.022, 20.521], [2.374, 9.383, 24.123], [7.624, 2.84, 23.75], [5.869, 1.112, 18.674], [4.107, 2.422, 18.412], [7.624, 4.098, 22.168], [5.878, 1.689, 24.178], [7.623, 8.091, 23.755], [9.372, 4.134, 24.125], [5.876, 0.253, 22.653], [2.483, 5.248, 20.377], [4.013, 10.354, 18.688], [5.934, 6.568, 19.019], [7.654, 9.126, 20.035], [7.425, 5.216, 18.558], [0.624, 2.842, 23.758], [0.656, 5.438, 18.585], [2.375, 5.504, 22.658], [9.369, 9.383, 24.126], [5.913, 2.677, 20.157], [4.341, 5.207, 18.456], [1.16, 8.861, 12.919], [7.853, -0.191, 15.076], [1.582, 0.964, 15.023], [9.175, 6.423, 18.668], [5.173, 8.319, 15.434], [4.3, 3.676, 16.133], [4.457, 7.835, 18.322], [0.671, 1.055, 13.17], [3.066, 9.44, 14.796], [0.33, 5.342, 16.177], [7.222, 3.821, 13.205], [0.503, 8.824, 16.749], [9.921, 3.473, 13.441], [2.599, 0.698, 16.771], [7.705, 0.054, 18.608], [5.848, 7.924, 20.509], [2.266, 7.948, 19.89], [0.126, 9.907, 15.12]]}, "run_times": ["melt and quench of 2 cells with the learned potential PET-MAD, 64 runs (162 atoms): 2,210 to 11,181 s each on 4 vCPUs (AMD EPYC, Intel Xeon).", "r²SCAN relaxation, 127 runs (162 atoms): 112 to 1,257 s each on 16 vCPUs (AMD EPYC, Intel Xeon).", "HSE06 single point, 4 runs (162 atoms): 539 to 985 s each on 16 vCPUs (AMD EPYC, Intel Xeon)."]}